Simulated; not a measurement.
{"formula": "Ba3MgTa2O9", "space_group": "P-3m1", "property": "relaxed structure and ground state", "method": {"name": "r²SCAN0", "program": "dft", "in_general": "The crystal is relaxed with density functional theory in a plane-wave PAW code, using r²SCAN0, a hybrid of r²SCAN with a quarter of exact exchange, with spin. DFT starts from a learned potential's guess (PET-MAD or PET-OMat) where that lies near the starting structure, and from the starting structure too where the guess goes far. A few collinear magnetic orders are tried wherever a moment survives, and the relaxation keeps the starting symmetry unless such an order lowers it. All this is at 0 K, for perfectly ordered crystals, without zero-point energy, spin–orbit coupling, a Hubbard U or long-range dispersion forces. Here r²SCAN relaxes each crystal first and searches its magnetic orders. r²SCAN0 then relaxes it again on a coarser k-mesh, and its energy is corrected to the usual mesh by the change that r²SCAN shows between the two. In HSE06, where we tested it, that leaves an error of about 2 meV per atom in an insulator, and up to 20 in a metal. Where both functionals give a crystal no moments and a gap of over 0.15 eV, and r²SCAN shows that the coarser mesh displaces its structure, that is corrected in the same way."}, "values": {"volume_Å3_per_atom": 13.51, "density_g_per_cm3": 7.72, "formation_energy_eV_per_atom": -3.344, "band_gap_eV": 6.06, "least_direct_gap_eV": 6.22, "magnetic_order": "none"}, "structure": {"cell": {"a": 5.752, "c": 7.07}, "sites": [["Ba", "1a", 0, 0, 0], ["Ba", "2d", "1/3", "2/3", 0.3368], ["Mg", "1b", 0, 0, 0.5], ["Ta", "2d", "1/3", "2/3", 0.8232], ["O", "3e", 0.5, 0, 0], ["O", "6i", 0.1722, 0.8278, 0.6757]], "relaxed_in": "r²SCAN0", "starting_structure": "a measured one from the Crystallography Open Database", "before_relaxation": {"space_group": "P-3m1", "cell": {"a": 5.774, "c": 7.094}, "sites": [["Ba", "1a", 0, 0, 0], ["Ba", "2d", "1/3", "2/3", 0.335], ["Mg", "1b", 0, 0, 0.5], ["Ta", "2d", "1/3", "2/3", 0.8224], ["O", "3e", 0.5, 0, 0], ["O", "6i", 0.1708, 0.8292, 0.6748]]}}, "measured": ["Measured at an unlisted temperature: a = 5.774 Å and c = 7.094 Å (Lufaso, Chemistry of Materials, 2004; COD 4000400). The relaxed volume is 1.1% smaller. In the measured cell, the relaxed fractional coordinates put every atom within 0.02 Å of its measured place."], "notes_on_the_results": {"notes": ["Relaxed Ba₃MgTa₂O₉: space group P-3m1, 15 atoms in the primitive cell, 13.51 Å³ per atom, 7.72 g/cm³", "Neighbours: Ba1 has 12 O (6 at 2.86 and 6 at 2.88 Å) [BaO₁₂ cuboctahedron]. Ba2 has 12 O (9 at 2.88 and 3 at 2.90 Å) [BaO₁₂ cuboctahedron]. Mg has 6 O at 2.12 Å [MgO₆ octahedron]. Ta has 6 O (3 at 1.91 and 3 at 2.08 Å) [TaO₆ octahedron]. O1 has 2 Ta at 2.08 Å (180° apart) and 4 Ba (2 at 2.88 and 2 at 2.90 Å). O2 has 1 Ta at 1.91 Å, 1 Mg at 2.12 Å and 4 Ba (1 at 2.86 and 3 at 2.88 Å). The shortest Ba–Ta distance is 3.44 Å and Ba–Mg 3.52 Å.", "Formation energy: −3.344 eV per atom, from bcc Ba (space group Im-3m), hcp Mg (space group P6_3/mmc), bcc Ta (space group Im-3m) and O₂ molecules.", "Magnetism: no moments.", "r²SCAN had relaxed the crystal to 13.70 Å³ per atom.", "Band gap (r²SCAN0): 6.06 eV, indirect, from A to Γ. The least direct gap is 6.22 eV, at Γ. On this structure r²SCAN's gap is 3.97 eV, and its least direct gap is 4.13 eV."]}, "run_times": {"this_calculation": ["r²SCAN single point, 4 runs (15 atoms): from 2 s (18 k-points) to 17 s (4×4×4 k-mesh, spin-polarised) on 4 vCPUs, summing to 37 s.", "r²SCAN relaxation (15 atoms, 4×4×4 k-mesh, 5 steps): 17 s on 4 vCPUs (AMD EPYC).", "r²SCAN0 relaxation (15 atoms, 18 k-points, 6 steps): 51 s on 16 vCPUs (AMD EPYC).", "r²SCAN single point with band energies, 2 runs (15 atoms, 4×4×4 k-mesh): 6 s (bands at 7 k-points) and 7 s (bands at 39 k-points) on 4 vCPUs (AMD EPYC).", "r²SCAN0 single point with band energies (15 atoms, 36 k-points, bands at 1 k-point): 53 s on 16 vCPUs (AMD EPYC).", "Together these used 32 vCPU-minutes."]}}